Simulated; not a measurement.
{"material": "CuAu(101) on HfO₂(101) (tetragonal zirconia structure)", "family": "metal films on oxides and halides", "design": {"metal": "CuAu(101)", "substrate": "t-HfO2(101)"}, "interface": "CuAu(101) on HfO₂(101) (tetragonal zirconia structure)", "metal_structure": "L1₀", "model": "A clean film on a clean face, at 0 K. It is strained to a common cell with at least six of its atoms to a layer, and never to a smaller one or a multiple of that, even where the two lattices match, so it usually meets the face at many different sites. The work of adhesion is the work to part them, or twice the metal's surface energy if that is less. The contact angle follows from it by the Young–Dupré equation.", "method": "r²SCAN+rVV10 with PAW at 450 eV, in the DFT code. The learned potential PET-MAD searched for the face's reconstruction and the film's placing, and DFT relaxed the lowest that it found, with the ceramic's lower half held and the film's outer layers rigid. There is no dipole correction. Each material's crystal and surface energy, and an insulator's band edges, were calculated once beforehand, and aren't among this design's timed runs.", "check_against_measurements": {"summary": "The work of adhesion was compared with published wetting, mostly read at second hand (Harding 1970, Ogino 1973, Li 1992, Gladkikh 2015, and others). Nearly all is of liquid drops, whose works were divided by 0.78, the median ratio of the liquids' measured tensions to the calculated surface energies. On 46 pairs, changes were 0.73 J/m² off, against 0.84 for predicting none, but changes of substrate alone were no better than predicting none, and Fe, Co and Ni on silica came out about 1 J/m² too low. So the least change is supported only for a change of metal. A single contact angle, fitted to all pairs, does better, at 0.60. Pairs that reacted in the laboratory were left out, though some are allowed here, such as Ti on MgO. The angle was not scored, and the height and the barrier are unchecked. Three pairs that were found later, on Y₂O₃ and BaTiO₃, were missed by 0.4 to 0.6 J/m², and leave those figures nearly as they are. Only 16 of the listed crystals were compared, so the rest are unchecked, as are films of Sb, Bi and compounds.", "properties": {"work of adhesion": {"bar": "missed, with an error in a change of 0.73 J/m² where at most 0.45 was allowed, and 73% of signs right where 80% were needed", "least_change_taken_as_resolved": "0.8 J/m²"}}, "failed": {"a work of adhesion's change between two substrates": "an error in a change of 0.68 J/m², against a bar of 0.45 and 0.60 for predicting no change"}}, "warnings": ["The film is perfectly ordered, and none of its elements is let gather at a face. Its contact angle is only formal."], "work_of_adhesion_J_per_m2": 0.83, "work_to_part_J_per_m2": 0.83, "work_to_part_before_sides_relax_J_per_m2": 1.12, "work_to_part_by_PET_MAD_J_per_m2": 0.43, "contact_angle_degrees": 114, "metal_surface_energy_J_per_m2": 1.41, "ceramic_surface_energy_mean_of_both_faces_J_per_m2": 1.57, "first_layer_above_highest_ceramic_atom_angstrom": 1.99, "first_layer_to_nearest_ceramic_atom": {"Au–O": {"least_angstrom": 2.42, "mean_angstrom": 2.85}, "Au–Hf": {"least_angstrom": 3.2, "mean_angstrom": 3.39}, "Cu–O": {"least_angstrom": 2.01, "mean_angstrom": 2.52}, "Cu–Hf": {"least_angstrom": 3.13, "mean_angstrom": 3.28}}, "in_the_top_angstrom_of_a_cell_of_the_bare_face": "2 O and 2 Hf", "area_angstrom2": 89.7, "film_principal_strains": [0.0273, -0.0334], "angle_as_laid_between_film_shortest_in_plane_bond_and_face_shortest_repeat_degrees": 10.0, "k_mesh": [3, 3, 1], "electron_barrier_with_HSE06_edges_eV": 2.46, "ceramic_HSE06_gap_on_its_mesh_eV": 6.36, "barrier_range_over_the_middle_atoms_eV": 0.53, "barrier_definition": "The bulk's HSE06 conduction edge, lined up on the electrostatic potential at the slab's middle atoms, less the slab's r²SCAN+rVV10 Fermi level. The range is the span of those atoms' line-ups. That span is between single sites of a thin, relaxed slab, and isn't the mean's error. In 173 test designs the innermost atoms alone moved the mean by at most about 0.25 eV.", "bulk_HSE06_and_r2SCAN_edges_seconds_on_16_CPUs": 11, "crystals": ["CuAu is indexed in P4/mmm, with a = 2.845 Å, c = 3.533 Å, as DFT relaxed it. It started from the Crystallography Open Database's entry 9004223, which PET-MAD relaxed first."], "structure_relaxed_by_PET_MAD": {"cell_angstrom": [[-6.285, 7.137, 0.0], [-6.285, -7.137, 0.0], [0.0, 0.0, 27.558]], "elements": ["O", "O", "O", "O", "O", "O", "O", "O", "Hf", "Hf", "Hf", "Hf", "Hf", "Hf", "Hf", "Hf", "O", "O", "O", "O", "O", "O", "O", "O", "O", "O", "O", "O", "O", "O", "O", "O", "Hf", "Hf", "Hf", "Hf", "Hf", "Hf", "Hf", "Hf", "O", "O", "O", "O", "O", "O", "O", "O", "O", "O", "O", "O", "O", "O", "O", "O", "Hf", "Hf", "Hf", "Hf", "Hf", "Hf", "Hf", "Hf", "O", "O", "O", "O", "O", "O", "O", "O", "Cu", "Cu", "Cu", "Cu", "Cu", "Cu", "Cu", "Au", "Au", "Au", "Au", "Au", "Au", "Au", "Cu", "Cu", "Cu", "Cu", "Cu", "Cu", "Cu", "Au", "Au", "Au", "Au", "Au", "Au", "Au", "Cu", "Cu", "Cu", "Cu", "Cu", "Cu", "Cu", "Au", "Au", "Au", "Au", "Au", "Au", "Au", "Cu", "Cu", "Cu", "Cu", "Cu", "Cu", "Cu", "Au", "Au", "Au", "Au", "Au", "Au", "Au"], "positions_angstrom": [[-7.322, -1.971, 5.5], [-7.322, -5.54, 5.5], [-7.322, 1.598, 5.5], [-7.322, 5.166, 5.5], [-4.501, 3.524, 5.749], [-4.501, -0.045, 5.749], [-10.786, -0.045, 5.749], [-4.501, -3.613, 5.749], [-8.534, -3.506, 6.448], [-2.248, 0.063, 6.448], [-8.534, 0.063, 6.448], [-8.534, 3.631, 6.448], [-5.469, 5.288, 6.359], [-5.469, 1.719, 6.359], [-5.469, -5.418, 6.359], [-5.469, -1.849, 6.359], [-9.366, -1.778, 7.045], [-3.081, 1.79, 7.045], [-9.366, 1.79, 7.045], [-3.081, -1.778, 7.045], [-6.664, -3.693, 7.266], [-0.379, -0.125, 7.266], [-6.664, -0.125, 7.266], [-6.664, 3.444, 7.266], [-5.237, 5.236, 8.417], [-5.237, 1.667, 8.417], [-5.237, -5.47, 8.417], [-5.237, -1.901, 8.417], [-8.788, -3.569, 8.719], [-2.503, 0.0, 8.719], [-8.788, 0.0, 8.719], [-8.788, 3.569, 8.719], [-6.492, -3.569, 9.303], [-0.207, -0.0, 9.303], [-6.492, 0.0, 9.303], [-6.492, 3.569, 9.303], [-9.635, -1.784, 9.303], [-3.35, 1.784, 9.303], [-9.635, 1.784, 9.303], [-3.35, -1.784, 9.303], [-7.344, -1.808, 9.968], [-7.336, -5.351, 9.976], [-7.356, 1.763, 9.95], [-7.349, 5.339, 9.964], [-4.643, 3.478, 10.184], [-4.618, -0.086, 10.167], [-10.85, -0.082, 10.217], [-4.66, -3.675, 10.232], [-9.436, -1.988, 11.407], [-3.202, 1.708, 11.321], [-9.439, 1.822, 11.441], [-3.227, -1.839, 11.338], [-6.786, -3.572, 11.8], [-0.419, -0.011, 11.625], [-6.733, -0.035, 11.587], [-6.807, 3.523, 11.683], [-4.474, 3.509, 12.227], [-4.379, -0.024, 12.197], [-10.752, -0.034, 12.253], [-4.437, -3.586, 12.282], [-7.581, -1.742, 12.219], [-7.64, -5.402, 12.228], [-7.55, 1.704, 12.235], [-7.624, 5.346, 12.214], [-5.357, 5.312, 12.783], [-5.376, 1.709, 12.776], [-5.323, -5.407, 12.851], [-5.312, -1.744, 12.956], [-9.053, -4.006, 13.311], [-2.508, -0.038, 13.04], [-8.781, -0.116, 13.121], [-8.904, 3.856, 13.265], [-18.776, 3.629, 15.41], [-15.185, -2.576, 15.203], [-17.05, -6.58, 15.48], [-17.887, -1.492, 15.088], [-19.641, -5.559, 15.459], [-20.68, -0.453, 15.114], [-15.951, 2.651, 15.221], [-12.977, -0.974, 15.398], [-15.647, 0.042, 15.467], [-17.445, -4.068, 15.476], [-18.306, 1.089, 15.408], [-20.052, -2.958, 15.376], [-20.962, 2.054, 15.434], [-22.86, -1.97, 15.466], [-17.878, 5.68, 17.649], [-14.283, -0.43, 17.646], [-16.061, -4.521, 17.647], [-16.969, 0.573, 17.632], [-18.786, -3.483, 17.654], [-19.627, 1.62, 17.65], [-21.435, -2.469, 17.615], [-13.868, -2.984, 17.602], [-16.543, -1.984, 17.493], [-18.33, -6.062, 17.69], [-19.214, -0.946, 17.459], [-14.753, 2.113, 17.598], [-21.871, 0.057, 17.596], [-17.392, 3.116, 17.573], [-18.87, 3.358, 19.842], [-15.279, -2.759, 19.842], [-17.074, -6.838, 19.842], [-17.972, -1.74, 19.842], [-13.483, 1.319, 19.842], [-20.666, -0.72, 19.842], [-16.177, 2.339, 19.842], [-13.034, -1.23, 19.842], [-15.728, -0.21, 19.842], [-17.524, -4.289, 19.842], [-18.421, 0.809, 19.842], [-20.217, -3.269, 19.842], [-21.115, 1.829, 19.842], [-16.626, 4.888, 19.842], [-18.164, 4.963, 22.058], [-14.572, -1.155, 22.058], [-16.368, -5.233, 22.058], [-17.266, -0.135, 22.058], [-19.062, -4.214, 22.058], [-19.96, 0.884, 22.058], [-15.47, 3.943, 22.058], [-14.123, -3.704, 22.058], [-16.817, -2.684, 22.058], [-12.327, 0.375, 22.058], [-19.511, -1.664, 22.058], [-15.021, 1.394, 22.058], [-22.204, -0.645, 22.058], [-17.715, 2.414, 22.058]]}, "structure_relaxed_by_DFT": {"cell_angstrom": [[-6.285, 7.137, 0.0], [-6.285, -7.137, 0.0], [0.0, 0.0, 27.558]], "elements": ["O", "O", "O", "O", "O", "O", "O", "O", "Hf", "Hf", "Hf", "Hf", "Hf", "Hf", "Hf", "Hf", "O", "O", "O", "O", "O", "O", "O", "O", "O", "O", "O", "O", "O", "O", "O", "O", "Hf", "Hf", "Hf", "Hf", "Hf", "Hf", "Hf", "Hf", "O", "O", "O", "O", "O", "O", "O", "O", "O", "O", "O", "O", "O", "O", "O", "O", "Hf", "Hf", "Hf", "Hf", "Hf", "Hf", "Hf", "Hf", "O", "O", "O", "O", "O", "O", "O", "O", "Cu", "Cu", "Cu", "Cu", "Cu", "Cu", "Cu", "Au", "Au", "Au", "Au", "Au", "Au", "Au", "Cu", "Cu", "Cu", "Cu", "Cu", "Cu", "Cu", "Au", "Au", "Au", "Au", "Au", "Au", "Au", "Cu", "Cu", "Cu", "Cu", "Cu", "Cu", "Cu", "Au", "Au", "Au", "Au", "Au", "Au", "Au", "Cu", "Cu", "Cu", "Cu", "Cu", "Cu", "Cu", "Au", "Au", "Au", "Au", "Au", "Au", "Au"], "positions_angstrom": [[-7.322, -1.971, 5.5], [-7.322, -5.54, 5.5], [-7.322, 1.598, 5.5], [-7.322, 5.166, 5.5], [-4.501, 3.524, 5.749], [-4.501, -0.045, 5.749], [-10.786, -0.045, 5.749], [-4.501, -3.613, 5.749], [-8.534, -3.506, 6.448], [-2.248, 0.063, 6.448], [-8.534, 0.063, 6.448], [-8.534, 3.631, 6.448], [-5.469, 5.288, 6.359], [-5.469, 1.719, 6.359], [-5.469, -5.418, 6.359], [-5.469, -1.849, 6.359], [-9.366, -1.778, 7.045], [-3.081, 1.79, 7.045], [-9.366, 1.79, 7.045], [-3.081, -1.778, 7.045], [-6.664, -3.693, 7.266], [-0.379, -0.125, 7.266], [-6.664, -0.125, 7.266], [-6.664, 3.444, 7.266], [-5.237, 5.236, 8.417], [-5.237, 1.667, 8.417], [-5.237, -5.47, 8.417], [-5.237, -1.901, 8.417], [-8.788, -3.569, 8.719], [-2.503, 0.0, 8.719], [-8.788, 0.0, 8.719], [-8.788, 3.569, 8.719], [-6.492, -3.569, 9.303], [-0.207, 0.0, 9.303], [-6.492, 0.0, 9.303], [-6.492, 3.569, 9.303], [-9.635, -1.784, 9.303], [-3.35, 1.784, 9.303], [-9.635, 1.784, 9.303], [-3.35, -1.784, 9.303], [-7.353, -1.804, 9.907], [-7.342, -5.354, 9.918], [-7.371, 1.763, 9.878], [-7.347, 5.338, 9.914], [-4.645, 3.47, 10.166], [-4.621, -0.084, 10.155], [-10.843, -0.078, 10.209], [-4.658, -3.655, 10.217], [-9.411, -2.032, 11.389], [-3.186, 1.696, 11.294], [-9.425, 1.859, 11.429], [-3.204, -1.82, 11.313], [-6.83, -3.571, 11.744], [-0.458, -0.01, 11.587], [-6.774, -0.027, 11.555], [-6.852, 3.509, 11.651], [-4.465, 3.501, 12.204], [-4.371, -0.026, 12.183], [-10.772, -0.04, 12.243], [-4.436, -3.589, 12.275], [-7.573, -1.734, 12.243], [-7.64, -5.395, 12.241], [-7.562, 1.7, 12.278], [-7.617, 5.341, 12.234], [-5.369, 5.3, 12.684], [-5.385, 1.706, 12.703], [-5.341, -5.407, 12.784], [-5.329, -1.745, 12.864], [-9.078, -4.083, 13.287], [-2.525, -0.035, 13.028], [-8.812, -0.116, 13.055], [-8.925, 3.908, 13.241], [-18.781, 3.632, 15.329], [-15.16, -2.566, 15.144], [-17.034, -6.56, 15.381], [-17.885, -1.476, 15.028], [-19.617, -5.538, 15.372], [-20.675, -0.453, 15.047], [-15.969, 2.659, 15.168], [-12.956, -0.958, 15.3], [-15.639, 0.052, 15.389], [-17.429, -4.03, 15.424], [-18.307, 1.083, 15.328], [-20.041, -2.936, 15.271], [-20.948, 2.049, 15.349], [-22.853, -1.963, 15.418], [-17.865, 5.727, 17.582], [-14.254, -0.385, 17.564], [-16.024, -4.486, 17.566], [-16.947, 0.609, 17.547], [-18.784, -3.436, 17.579], [-19.604, 1.674, 17.574], [-21.393, -2.432, 17.548], [-13.847, -2.938, 17.51], [-16.53, -1.954, 17.41], [-18.311, -6.018, 17.589], [-19.199, -0.898, 17.398], [-14.735, 2.147, 17.5], [-21.864, 0.09, 17.506], [-17.374, 3.156, 17.477], [-18.878, 3.337, 19.733], [-15.286, -2.78, 19.733], [-17.082, -6.859, 19.733], [-17.98, -1.761, 19.733], [-13.49, 1.298, 19.733], [-20.674, -0.741, 19.733], [-16.184, 2.318, 19.733], [-13.041, -1.251, 19.733], [-15.735, -0.231, 19.733], [-17.531, -4.31, 19.733], [-18.429, 0.788, 19.733], [-20.225, -3.29, 19.733], [-21.122, 1.808, 19.733], [-16.633, 4.867, 19.733], [-18.171, 4.942, 21.949], [-14.58, -1.176, 21.949], [-16.375, -5.254, 21.949], [-17.273, -0.156, 21.949], [-19.069, -4.234, 21.949], [-19.967, 0.864, 21.949], [-15.477, 3.922, 21.949], [-14.131, -3.725, 21.949], [-16.824, -2.705, 21.949], [-12.335, 0.354, 21.949], [-19.518, -1.685, 21.949], [-15.028, 1.373, 21.949], [-22.212, -0.666, 21.949], [-17.722, 2.393, 21.949]]}, "run_times": ["search of a film's placings with PET-MAD (128 atoms): 157 s on 16 vCPUs (AMD EPYC).", "r²SCAN+rVV10 relaxation of a slab, 5 runs (56 to 128 atoms): 62 to 924 s each on 16 vCPUs (AMD EPYC, Intel Xeon).", "r²SCAN+rVV10 levels of a slab (128 atoms): 155 s on 16 vCPUs (AMD EPYC)."]}